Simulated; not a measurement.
{"formula": "HfNiSn", "space_group": "F-43m", "property": "relaxed structure and ground state", "method": {"name": "OFR2", "program": "VASP 6.6.1", "in_general": "The crystal is relaxed with density functional theory in VASP, a plane-wave PAW code, using OFR2, a meta-GGA functional that takes the density's Laplacian in place of the orbitals' kinetic energy, with spin. DFT starts from a learned potential's guess (PET-MAD or PET-OMat) where that lies near the starting structure, and from the starting structure too where the guess goes far. A few collinear magnetic orders are tried wherever a moment survives, and the relaxation keeps the starting symmetry unless such an order lowers it. All this is at 0 K, for perfectly ordered crystals, without zero-point energy, spin–orbit coupling, a Hubbard U or long-range dispersion forces. VASP gives the energies, forces and stresses, and our own optimiser moves the atoms and the cell, with the stress corrected for the finite cutoff. In our tests 14 of 17 magnets with up to four atoms gave a result, for 4 to 38 core-hours each, and most larger ones hadn't after three hours on 16 CPUs. Its stress missed its energy's slope by enough to move the volumes of elemental H, Mn and Fe by 4 to 5%, and its forces on Zr were noisy by up to 0.08 eV/Å. Two elements that it doesn't take here converged in it to energies that seem too low by over 0.1 eV per atom, and a compound could do the same.", "caveats": ["In our tests this functional took one or more elements, which it isn't run on, to energies that seem too low by over 0.1 eV per atom. A compound could do the same."]}, "structure": {"cell": {"a": 6.045}, "sites": [["Hf", "4a", 0, 0, 0], ["Ni", "4c", 0.25, 0.25, 0.25], ["Sn", "4b", 0.5, 0.5, 0.5]], "relaxed_in": "OFR2", "starting_structure": "a calculated one from the Materials Project", "before_relaxation": {"space_group": "F-43m", "cell": {"a": 6.069}, "sites": [["Hf", "4a", 0, 0, 0], ["Ni", "4c", 0.25, 0.25, 0.25], ["Sn", "4b", 0.5, 0.5, 0.5]]}}, "values": {"volume_Å3_per_atom": 18.41, "density_g_per_cm3": 10.7, "formation_energy_eV_per_atom": -0.683, "band_gap_eV": 0.47, "least_direct_gap_eV": 1.28, "magnetic_order": "none"}, "notes_on_the_results": {"notes": ["Relaxed HfNiSn: space group F-43m, 3 atoms in the primitive cell, 18.41 Å³ per atom, 10.70 g/cm³", "Neighbours: Hf has 4 Ni at 2.62 Å and 6 Sn at 3.02 Å. Ni has 4 Sn at 2.62 Å and 4 Hf at 2.62 Å. Sn has 4 Ni at 2.62 Å and 6 Hf at 3.02 Å.", "Formation energy: −0.683 eV per atom, from hcp Hf (space group P6_3/mmc), ferromagnetic fcc Ni (space group Fm-3m) and grey Sn (space group Fd-3m).", "Magnetism: no moments survive from a start with parallel spins.", "Band gap (OFR2): 0.47 eV, indirect, from Γ to X. The least direct gap is 1.28 eV, at X."]}, "run_times": {"this_calculation": ["VASP, OFR2 single point, 3 runs (3 atoms): from 55 s (5×5×5 k-mesh, spin-polarised, light settings) to 89 s (8×8×8 k-mesh) on 4 vCPUs, summing to 3.7 min.", "The learned potential PET-OMat, finite-difference Hessian to precondition DFT's relaxation (3 atoms): 11 s on 4 vCPUs (AMD EPYC).", "VASP, OFR2 relaxation (3 atoms, 6×6×6 k-mesh, 3 steps): 2.0 min on 4 vCPUs (AMD EPYC).", "VASP, OFR2 single point with band energies (3 atoms, 7×7×7 k-mesh, bands at 90 k-points): 2.5 min on 4 vCPUs (AMD EPYC).", "Together these used 34 vCPU-minutes."]}}